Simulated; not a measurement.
{"formula": "NbW4Cr", "space_group": "P4/mmm", "property": "relaxed structure and formation energy", "method": {"name": "r²SCAN", "program": "our DFT code", "known_error": "On alloys and other crystals with few anions or none in our tests, it missed measured formation enthalpies by 0.05 eV per atom and volumes by 1.5% on average. Its competing phases and elements may have used any of our builds. Put on one zero, their energies agreed within 0.13 meV per atom in nine of ten, but about one magnetic run in fifty ended in another state."}, "notes": ["A learned potential took the relaxation's first steps, and DFT finished it. No distortion of lower symmetry was looked for, except any that an order of spins or orbitals brings, so the crystal may be unstable against one.", "The values with spin–orbit coupling rest on a further run, with no atom moved. All the others leave it out. In our tests on six compounds, our DFT code and VASP differed by 0.01 eV per atom on average in the coupling's effect on the formation energy.", "The hull is built from a list of measured and predicted phases of these elements, in the same method. Most of those were relaxed by a learned potential and then loosely by DFT, which in a few left the potential's cell as it was.", "In our tests the cohesive energies of 22 transition metals missed by 0.4 eV per atom on average, and a compound carries its elements' errors in proportion.", "The states at the Fermi level are averaged over about 0.1 eV.", "A label such as W1 counts that element's sites, in the structure's order.", "The formation energy is relative to bcc Nb, bcc W and antiferromagnetic bcc Cr.", "Our list of phases has no other structure of this formula, so none was compared.", "r²SCAN puts the magnetic metals Cr, Fe and Co too low in energy beside many of their compounds, so one that has been made can seem unstable, most of all where that element is among its competing phases. In our tests, the formation energies of CoSb, Co₂P, Zr₂Co, HfCo₂, FeGe, FeSi and Cr₃Si lay about 0.1 to 0.2 eV per atom above measured ones, but those of Pt's alloys with Cr or Fe (CrPt₃, FePt, FePt₃ and Fe₃Pt) lay about as far below."], "values": {"formation_energy_eV_per_atom": 0.061, "energy_above_hull_meV_per_atom": 106, "cohesive_energy_eV_per_atom": 6.9, "band_gap_eV": 0.0, "states_at_fermi_level_per_eV_per_atom": 0.43, "unenhanced_sommerfeld_coefficient_mJ_per_K2_per_mol_of_atoms": 1.02, "density_g_per_cm3": 15.72, "volume_Å3_per_atom": 15.5, "magnetic_order": "none", "list_of_orders": [{"order": "spins opposed in all of the Cr–Cr pairs at 9.45 Å (0.3 μB on Cr)", "energy_meV_per_magnetic_atom": -2.1}, {"order": "no moments", "energy_meV_per_magnetic_atom": 0}], "formation_energy_with_spin_orbit_eV_per_atom": 0.073, "band_gap_with_spin_orbit_eV": 0.0, "states_at_fermi_level_with_spin_orbit_per_eV_per_atom": 0.44, "dimensions_of_bonding": 3, "is_polar": false, "nearest_neighbours_Å": {"W–Cr": 2.67, "W–W": 2.72, "Nb–W": 2.77}, "neighbours": {"Nb": "10 W (8 at 2.77 and 2 at 3.24 Å) and 4 Nb at 3.14 Å", "W1": "4 Cr at 2.67 Å, 9 W (4 at 2.72, 1 at 2.97 and 4 at 3.14 Å) and 1 Nb at 3.24 Å", "W2": "9 W (4 at 2.72, 4 at 3.14 and 1 at 3.33 Å), 4 Nb at 2.77 Å and 1 Cr at 3.06 Å", "Cr": "10 W (8 at 2.67 and 2 at 3.06 Å) and 4 Cr at 3.14 Å"}, "lowest_mixture_of_other_formulas": [{"formula": "NbW5", "space_group": "Cmmm", "share_of_atoms": 0.5, "formation_energy_eV_per_atom": -0.05, "structure_is_from": "Alexandria"}, {"formula": "NbW3", "space_group": "Fm-3m", "share_of_atoms": 0.333, "formation_energy_eV_per_atom": -0.062, "structure_is_by_analogy": true}, {"formula": "Cr", "share_of_atoms": 0.167}], "energy_above_that_mixture_meV_per_atom": 106}, "structure": {"cell": {"a": 3.138, "c": 9.447}, "sites": [["Nb", "1a", 0, 0, 0], ["W", "2g", 0, 0, 0.3429], ["W", "2h", 0.5, 0.5, 0.1761], ["Cr", "1d", 0.5, 0.5, 0.5]], "relaxed_in": "r²SCAN", "before_relaxation": {"source": "a calculated one from the Alexandria database", "space_group": "P4/mmm", "cell": {"a": 3.154, "c": 9.52}, "sites": [["Nb", "1a", 0, 0, 0], ["W", "2g", 0, 0, 0.3427], ["W", "2h", 0.5, 0.5, 0.1763], ["Cr", "1d", 0.5, 0.5, 0.5]]}}, "notes_on_the_results": {"notes": ["This is the lowest state found from 12 collinear starts. The list's distances and energies, per Cr, are from rougher runs with fewer k-points, on the structure relaxed from parallel spins. With the two compared states relaxed and with the full k-points, none of them keeps its moments."]}, "run_times": {"relaxation_and_ground_state": ["The learned potential PET-OMat, first guess at the structure, which DFT may not use (6 atoms): 12 s on 4 vCPUs (Intel Xeon).", "Our DFT code, r²SCAN single point, 15 runs: from 5 s (6 atoms, 384 k-points, light settings) to 55 s (12 atoms, 192 k-points, spin-polarised, light settings) on 4 vCPUs (Intel Xeon), summing to 6.3 min.", "Our DFT code, r²SCAN single point, 5 runs (spin-polarised): from 16 s to 44 s (both of those: 12 atoms, 484 k-points) on 16 vCPUs, summing to 2.1 min.", "Our DFT code, r²SCAN relaxation (6 atoms, 392 k-points, 5 steps): 13 s on 4 vCPUs (Intel Xeon).", "Our DFT code, r²SCAN relaxation, 6 runs: from 6 s (6 atoms, 968 k-points, 5 steps) to 30 s (12 atoms, 196 k-points, spin-polarised, 9 steps) on 16 vCPUs, summing to 1.8 min.", "Our DFT code, r²SCAN single point, 2 runs (spin-polarised, light settings): 41 s (12 atoms, 144 k-points) and 42 s (6 atoms, 288 k-points) on 4 vCPUs (Intel Xeon).", "Our DFT code, r²SCAN single point with band energies (6 atoms, 486 k-points, bands at 234 k-points): 15 s on 4 vCPUs (Intel Xeon).", "Our DFT code, r²SCAN single point with density of states (6 atoms, 243 k-points, 1,944-point k-mesh for the density of states): 17 s on 4 vCPUs (Intel Xeon).", "Our DFT code, r²SCAN+SOC single point with density of states (6 atoms, 243 k-points, 1,944-point k-mesh for the density of states): 8 s on 16 vCPUs (AMD EPYC).", "Together these used 99 vCPU-minutes."]}}